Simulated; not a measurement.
{"formula": "MgCrO3", "space_group": "P-1", "property": "electric field gradients and quadrupole couplings", "method": {"name": "r²SCAN+U (U = 1 eV on Cr)", "program": "dft", "known_error": "In our tests on 74 crystals, none a known magnet or with a U, 83 quadrupole couplings lay typically 10% from the measured ones, but small ones can be far off, and in four salts with nearly degenerate d orbitals Fe's Mössbauer splittings were mostly 1.6 to 3 times too large."}, "notes": ["The gradients are for atoms at rest. Vzz is the tensor's principal value of largest size. A coupling is the size of eQVzz/h, for the isotope's tabulated quadrupole moment Q (Stone, IAEA, INDC(NDS)-0833, 2021). A site's number counts its element's sites in the structure's order.", "The gradients are those of the magnetic state, whose order, uneven filling of the orbitals or slight distortion can give a site a gradient or an asymmetry that the structure's symmetry forbids. Where it makes a site's atoms differ, the largest is given. An NQR line leaves out the hyperfine field of that order, which would split it.", "The remaining notes are on the crystal's structure and ground state.", "r²SCAN+U can choose the wrong magnetic order, or give one to a crystal that really has none.", "With a U, an order of the d orbitals can distort a crystal far more than it really does."], "caution": "The crystal's structure or ground state is in some doubt; see the notes after the results.", "values": {"sites": {"Mg": {"Vzz_1e21_V_per_m2": 0.78, "asymmetry": 0.45, "Vzz_axis": "towards a neighbouring O", "isotope": "25Mg", "quadrupole_coupling_size_MHz": 3.77, "highest_NQR_line_MHz": 1.09}, "Cr": {"Vzz_1e21_V_per_m2": -6.83, "asymmetry": 0.57, "isotope": "53Cr", "quadrupole_coupling_size_MHz": 24.8, "highest_NQR_line_MHz": 13.0}, "O1": {"Vzz_1e21_V_per_m2": -5.98, "asymmetry": 0.28, "isotope": "17O", "quadrupole_coupling_size_MHz": 3.7, "highest_NQR_line_MHz": 1.09}, "O2": {"Vzz_1e21_V_per_m2": 1.89, "asymmetry": 0.48, "isotope": "17O", "quadrupole_coupling_size_MHz": 1.17, "highest_NQR_line_MHz": 0.338}, "O3": {"Vzz_1e21_V_per_m2": -4.2, "asymmetry": 0.48, "isotope": "17O", "quadrupole_coupling_size_MHz": 2.6, "highest_NQR_line_MHz": 0.749}}}, "structure": {"cell": {"a": 4.911, "b": 4.977, "c": 5.337, "alpha": 92.37, "beta": 115.64, "gamma": 118.55}, "sites": [["Mg", "2i", 0.2089, 0.3492, 0.0739], ["Cr", "2i", 0.1962, 0.836, 0.5403], ["O", "2i", 0.0171, 0.9573, 0.7344], ["O", "2i", 0.2886, 0.5684, 0.7279], ["O", "2i", 0.3152, 0.7783, 0.2581]], "relaxed_in": "r²SCAN+U (U = 1 eV on Cr)", "starting_structure": "a calculated one from the Alexandria database"}, "ground_state": {"method": "r²SCAN+U", "program": "dft", "energy_above_hull_meV_per_atom": 68, "magnetic_order": "ferromagnetic", "kind_of_order_is_decided_in_this_method": false}, "notes_on_the_results": {"notes": ["The remaining notes are on the crystal's structure and ground state.", "The crystal's relaxation began in space group R-3 with 10 atoms in the primitive cell, and didn't keep that symmetry.", "Learned potentials relaxed some other structures of this formula and put them higher, and DFT didn't calculate them, so one may still be lower.", "The magnetic order is undecided, since the lowest states are too close to rank with confidence.", "The electrons with a U may settle in several states, and this is the lowest that a search found in this cell.", "In our tests on oxides of tetravalent or pentavalent Cr, so narrow a gap in r²SCAN with a U was typically a quarter of HSE06's. So it may be several times too narrow, though the only one that we could set against measurement was too wide."]}, "run_times": {"this_property": ["r²SCAN+U single point with electric field gradients (10 atoms, 448 k-points, spin-polarised): 28 s on 16 vCPUs (AMD EPYC)."]}}